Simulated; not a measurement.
{"formula": "Ba6InI5", "space_group": "C2/m", "property": "orbital make-up of the electronic states", "method": {"name": "r²SCAN+rVV10, with Löwdin's projections of the states", "program": "our DFT code", "known_error": "In our tests on 61 crystals, our DFT code and VASP agreed within 0.05 eV on a centre and 1 point on a share nine times in ten, but another choice of orbitals often changes a share by 10 to 60% of itself, and typically moves a centre by 0.1 eV, or by 0.3 for an early metal's d and 0.7 for a metal's p."}, "notes": ["Our DFT code projects the states on free atoms' orbitals, made orthogonal by Löwdin's method, and our own script averages over energy, so counts and shares are approximate.", "A shell's centre is the mean energy of the middle 80% of its filled states, over all its element's atoms, and its marks are the means around their 10% and 90% points. Its count includes its share of the bonds, so a formally empty shell has one too.", "Energies are from the Fermi level, and states are counted down to −17 eV. A shell may have gaps between its marks, so its centre is a mean and needn't be a level. Weight in a distant band can pull a mark far out, and the centre too.", "Densities of states are of both spins, and are converged to about 5%, except beside narrow peaks and in dips. Those at the Fermi level are averaged over about 0.1 eV, so beside a steep edge they take in its tail.", "The rest of the states lies in shells that aren't named, such as most elements' outer s, or in no orbital, as between the atoms. Most metals' empty p shells aren't projected on, so their neighbours' counts and shares take in part of that weight.", "The empty d shell of Ba is projected on for the shares, and not for the counts.", "The d shell of Ba is wide enough to take in part of the neighbours' states, so its weight at the Fermi level can be too high.", "These states are calculated without spin–orbit coupling, which would split Ba 5p, I 5p and In 5p."], "values": {"filled_shells": {"Ba 5p": {"electrons_per_atom": 6.0, "centre_eV": -14.99, "lower_mark_eV": -15.5, "upper_mark_eV": -14.5}, "In 5s": {"electrons_per_atom": 1.6, "centre_eV": -4.67, "lower_mark_eV": -5.6, "upper_mark_eV": -4.6}, "In 5p": {"electrons_per_atom": 4.0, "centre_eV": -0.65, "lower_mark_eV": -2.8, "upper_mark_eV": -0.4}, "I 5p": {"electrons_per_atom": 5.7, "centre_eV": -5.5, "lower_mark_eV": -6.0, "upper_mark_eV": -5.2}}, "states_at_the_fermi_level_per_eV_per_atom": 0.42, "mean_states_per_eV_per_atom_in_ranges_from_the_fermi_level": {"−1.5 to 0 eV": 0.44, "−0.3 to 0 eV": 0.36, "0 to 0.3 eV": 0.54, "0 to 1.5 eV": 0.82}, "shares_at_the_fermi_level_percent": {"Ba 5d": 79, "In 5p": 7, "I 5p": 4, "the rest": 10}, "states_at_the_fermi_level_per_eV_per_atom_of_its_element": {"Ba 5d": 0.66, "In 5s": 0.002, "In 5p": 0.36, "I 5p": 0.035}}, "structure": {"cell": {"a": 8.702, "b": 14.865, "c": 8.546, "beta": 109.13}, "sites": [["Ba", "4i", 0.2345, 0, 0.7535], ["Ba", "8j", 0.2381, 0.1599, 0.2381], ["In", "2a", 0, 0, 0], ["I", "2d", 0, 0.5, 0.5], ["I", "4g", 0, 0.3359, 0], ["I", "4h", 0, 0.1751, 0.5]], "relaxed_in": "r²SCAN+rVV10", "starting_structure": "a calculated one from the Alexandria database"}, "ground_state": {"method": "r²SCAN+rVV10", "program": "our DFT code", "energy_above_hull_meV_per_atom": 0, "magnetic_order": "none"}, "notes_on_the_results": {"notes": ["Within 1.5 eV of the Fermi level the density of states, per eV and atom and averaged over about 0.1 eV, is highest (1.54) at −0.65 eV. It stays above half of that from −0.83 to −0.48 eV. Unaveraged, it is under 0.002, as in a gap or a very light band, from about −4.54 to −0.89 eV."]}, "run_times": {"this_property": ["Our DFT code, r²SCAN+rVV10 single point with density of states, 2 runs (12 atoms, 5×5×5 k-mesh, 648-point k-mesh for the density of states): 99 s to 1.8 min each on 16 vCPUs (Intel Xeon).", "Of these, the runs added for the analysis of the shells (methods run: r²SCAN+rVV10) used 26 vCPU-minutes.", "Of these, the runs added for the analysis of the Fermi level (methods run: r²SCAN+rVV10) used 28 vCPU-minutes.", "A calculation may also rest on runs that weren't added for it."]}}